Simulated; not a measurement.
{"formula": "Yb2CdO2(SO4)", "space_group": "P-1", "property": "plasma frequency and Fermi velocity", "method": {"name": "r²SCAN", "program": "The DFT code and BoltzTraP2 26.3.1", "known_error": "In our tests on 28 metals, its plasma frequencies missed the measured ones by 13% in the median and were mostly too high, most of all in the magnets Fe and FeSn, at 1.7 and 2.6 times the measured."}, "notes": ["BoltzTraP2 interpolated the bands from 1010 irreducible k-points. The sums over the Fermi surface are at 300 K, without spin–orbit coupling. The plasma frequency is Drude's, unscreened. All electrons are taken to have one mean free path λ, which isn't calculated. Correlations that make electrons heavier are left out.", "These are the figures of the magnetic order that is given, and can change much with that order.", "The remaining notes are on the crystal's structure and ground state.", "r²SCAN binds trivalent Yb too weakly, by about 0.6 eV for each Yb atom beyond its usual error, and divalent YbCl₂ by 0.4, in our tests against measurement. It also puts Yb's filled 4f levels too high, which narrows the gap of a compound of divalent Yb or closes it.", "r²SCAN can give a metal moments that are too large, or that the real one lacks, and can choose the wrong order."], "caution": "Some of these results are doubtful; see the notes after them.", "structure": {"cell": {"a": 6.77, "b": 6.608, "c": 7.735, "alpha": 106.41, "beta": 116.66, "gamma": 90.99}, "sites": [["Yb", "2i", 0.1487, 0.2974, 0.0399], ["Yb", "2i", 0.3602, 0.7553, 0.5056], ["Cd", "2i", 0.4299, 0.7523, 0.0382], ["S", "2i", 0.1321, 0.2089, 0.4143], ["O", "2i", 0.012, 0.914, 0.8037], ["O", "2i", 0.0036, 0.2713, 0.5229], ["O", "2i", 0.1939, 0.6548, 0.1613], ["O", "2i", 0.2628, 0.3971, 0.4183], ["O", "2i", 0.3103, 0.0932, 0.5187], ["O", "2i", 0.4451, 0.1287, 0.1626]], "relaxed_in": "r²SCAN", "starting_structure": "a calculated one from the Open Quantum Materials Database"}, "values": {"plasma_frequency_eV": 0.25, "rms_fermi_velocity_1e5_m_per_s": 0.19, "resistivity_times_mean_free_path_1e-16_ohm_m2": 168, "lowest_plasma_frequency_eV": 0.16, "highest_plasma_frequency_eV": 0.37, "resistivity_times_mean_free_path_along_best_axis_1e-16_ohm_m2": 89.8, "resistivity_times_mean_free_path_along_worst_axis_1e-16_ohm_m2": 354, "spin_polarisation_of_current_percent": -100}, "ground_state": {"method": "r²SCAN", "program": "dft", "energy_above_hull_meV_per_atom": 215, "magnetic_order": "ferromagnetic", "kind_of_order_is_decided_in_this_method": false}, "notes_on_the_results": {"notes": ["The plasma frequency is 0.37 eV at 3° from [101], 0.18 at 9° from [1−1−1] and 0.16 at 20° from the normal to the ac plane, with a root mean square of 0.25.", "The resistivity times λ is 89.8 × 10⁻¹⁶ Ω m² along [101], 255 at 14° from [1−1−1] and 354 at 15° from the normal to the ac plane, with a harmonic mean of 168.", "The mean plasma frequency is 0.00 eV for the majority spin and 0.25 eV for the minority spin, which add in squares. In these sums the two spins have 0.00 and 1.01 states per eV and atom. With one relaxation time, the current's spin polarisation is 100%, in favour of the minority spin.", "A plasma frequency under 0.2 eV may be mostly the k-mesh's noise.", "The remaining notes are on the crystal's structure and ground state.", "The crystal's relaxation moved far from the starting structure.", "The magnetic order is undecided, since the lowest states are too close to rank with confidence.", "With an open 4f shell on Yb, the crystal may really have a gap: in our tests r²SCAN left none in NaYbS₂, to which HSE06 gave 2.2 eV."]}, "run_times": {"this_property": ["r²SCAN single point with band energies, 7 runs (20 atoms, 336 k-points, spin-polarised): from 2.0 min (bands at 336 k-points) to 5.2 min (bands at 404 k-points) on 16 vCPUs (Intel Xeon), summing to 26 min.", "BoltzTraP2, band interpolation and Boltzmann transport, 3 runs (20 atoms, 5 bands): from 3 s (148 irreducible k-points) to 6 s (1,010 irreducible k-points) on 4 vCPUs, summing to 12 s.", "Together these used 7.0 vCPU-hours."]}}